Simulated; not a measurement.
{"formula": "KLiCu2Cl4", "space_group": "I222", "property": "electric field gradients and quadrupole couplings", "method": {"name": "r²SCAN+rVV10", "program": "dft", "known_error": "In our tests on 74 crystals, 83 quadrupole couplings of various elements lay typically 10% from the measured ones, and within 25% four times in five, though small ones can be far off."}, "notes": ["The gradients are for atoms at rest. Vzz is the tensor's principal value of largest size. A coupling is the size of eQVzz/h, for the isotope's tabulated quadrupole moment Q (Stone, IAEA, INDC(NDS)-0833, 2021).", "The remaining notes are on the crystal's structure and ground state.", "r²SCAN binds monovalent Cu in halides too weakly against divalent Cu and the metal, by 0.3 to 0.5 eV for each Cu atom in our tests against measurement. So it makes the real CuCl, CuBr and CuI unstable, and halides with less Cu too stable.", "r²SCAN+rVV10 puts Cu's and Ag's filled d levels too high, so such a compound's gap is typically 1 to 2 eV too narrow, and can close."], "values": {"sites": {"K": {"Vzz_1e21_V_per_m2": 0.73, "asymmetry": 0.63, "isotope": "39K", "quadrupole_coupling_size_MHz": 1.06, "highest_NQR_line_MHz": 0.563}, "Li": {"Vzz_1e21_V_per_m2": -0.025, "asymmetry": 0.51, "isotope": "7Li", "quadrupole_coupling_size_MHz": 0.024, "highest_NQR_line_MHz": 0.012}, "Cu": {"Vzz_1e21_V_per_m2": -7.87, "asymmetry": 0.34, "Vzz_axis": "towards a neighbouring Cl", "isotope": "63Cu", "quadrupole_coupling_size_MHz": 41.9, "highest_NQR_line_MHz": 21.3}, "Cl": {"Vzz_1e21_V_per_m2": 9.17, "asymmetry": 0.15, "isotope": "35Cl", "quadrupole_coupling_size_MHz": 18.1, "highest_NQR_line_MHz": 9.09}}}, "structure": {"cell": {"a": 6.387, "b": 7.233, "c": 7.816}, "sites": [["K", "2a", 0, 0, 0], ["Li", "2c", 0, 0, 0.5], ["Cu", "4j", 0, 0.5, 0.1632], ["Cl", "8k", 0.2298, 0.1762, 0.3261]], "relaxed_in": "r²SCAN+rVV10", "starting_structure": "a calculated one from the Alexandria database"}, "ground_state": {"method": "r²SCAN+rVV10", "program": "dft", "energy_above_hull_meV_per_atom": 32, "magnetic_order": "none"}, "notes_on_the_results": {"notes": ["By Löwdin's projections, Cu's d orbitals hold 9.81 electrons, and dxy + dx²−y² − (dxz + dyz)/2 − dz² is +0.15, with z along the axis of Vzz. These counts move charge from anions to cations, so they compare only between sites with like neighbours, and to about 0.03 electron. A positive imbalance makes Vzz more positive, but uneven p orbitals, which aren't counted, often outweigh it."]}, "run_times": {"this_property": ["r²SCAN+rVV10 single point with electric field gradients (8 atoms, 6×6×6 k-mesh): 36 s on 4 vCPUs (Intel Xeon).", "r²SCAN+rVV10 single point (8 atoms, 6×6×6 k-mesh): 45 s on 4 vCPUs (Intel Xeon).", "Together these used 5.4 vCPU-minutes."]}}